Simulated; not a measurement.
{"material": "amorphous Si₅₈C₄₂ at 2.380 g/cm³", "family": "covalent amorphous films", "design": {"base": "Si", "second": "C", "second_percent": 42, "third": null, "third_percent": 0, "fourth": null, "fourth_percent": 0, "packing": 94}, "nominal_atomic_percent": {"C": 42.0, "Si": 58.0}, "method": "One cell of this glass, which learned potentials quenched from the melt and DFT then relaxed. One cell's values scatter about the glass's. Springs hindered gas molecules from forming while it was hot, and where there is Si they also hinder any O from bonding to C or H. The density is an input. So fast a quench leaves far more dangling bonds than a real film has, and the composition may really crystallise or unmix. VASP then calculated the cells in r²SCAN+rVV10 at one k-point, without spin. A cell counts as relaxed if no force is over 0.15 eV/Å. A learned potential proposes how the ions follow a strain or a field, and directions in which it slides are pinned. That can leave one cell's modulus a fifth too high. The moduli are Voigt's averages, an upper bound. Neighbours are counted within 0.4 Å of the sum of their covalent radii but not across four-membered rings, and their means are over the atoms other than hydrogen. The mean bond length averages each kind of bond's median, and leaves out bonds to hydrogen. The formation energy is from the elements' crystals and molecules, whose runs had their own cutoff and k-meshes, with no correction. The electrons' responses are plain r²SCAN's. The spectrum is of independent electrons on a finer mesh, with the empty bands raised by HSE06's shift. The index is at 633 nm, from ε∞ in a finite field, with that spectrum's dispersion. A defect's absorption can pull a cell's index below √ε∞.", "check_against_measurements": {"summary": "Against measurements on deposited films, at their measured densities, this method's mean error, and its root-mean-square error in a change, were: Young's modulus 15% high and 31% (9 cases, and 4 with no value); index 31% high and 76% (10 cases, and 7 with no value); dielectric constant κ 4% low and 23% (13 cases, and 1 with no value). Over amorphous materials of all sorts, they were 1% high and 2% for 50 bond lengths, and 1% high and 13% for 53 coordination numbers. The index did no better than predicting no change. No formation energy or thermal conductivity was compared.", "properties": {"Young's modulus": {"bar": "missed, with an error in a change of 31%, against a bar of 22% and 143% for predicting no change", "least_change_taken_as_resolved": "37%"}, "dielectric constant κ": {"bar": "missed, with an error in a change of 23%, against a bar of 15% and 40% for predicting no change", "least_change_taken_as_resolved": "27%"}, "mean bond length": {"bar": "missed, with an error in a change of 2.7% among films, against a bar of 2% and 22% for predicting no change", "least_change_taken_as_resolved": "4%"}, "mean coordination number": {"bar": "missed, with an error in a change of 13% (15% among films), against a bar of 10% and 69% for predicting no change", "least_change_taken_as_resolved": "17%"}}, "failed": {"refractive index": "an error in a change of 76%, against a bar of 3.5% and 18% for predicting no change"}}, "atoms_in_the_cell": {"C": 42, "Si": 58}, "density_g_per_cm3": 2.38, "youngs_modulus_gpa": 175.316, "mean_coordination": 3.78, "mean_bond_length_angstrom": 1.994, "formation_energy_ev_per_atom": 0.297, "pressure_gpa": -8.684, "bulk_modulus_gpa": 82.675, "shear_modulus_gpa": 76.452, "hse06_gap_between_levels_at_gamma_ev": 0.157, "failures": ["It gave no response to a field. Its gap in r²SCAN is under 0.25 eV, which is too narrow for a finite field."], "structure_from_the_learned_potential": {"cubic_cell_side_angstrom": 11.418, "positions_angstrom": {"C": [[3.007, 10.673, 1.819], [7.561, 6.489, 7.347], [3.525, 3.819, 7.211], [8.209, 7.896, 2.524], [3.093, 7.676, 3.007], [11.273, 7.079, 3.117], [1.592, 7.967, 0.434], [2.036, 5.211, 1.138], [4.5, 10.289, 4.02], [6.095, 1.151, 4.732], [2.232, 2.025, 0.157], [6.19, 0.427, 1.608], [4.365, 6.358, 0.372], [10.504, 10.031, 6.893], [8.411, 0.674, 9.902], [10.21, 1.004, 0.788], [6.051, 1.838, 7.895], [5.05, 8.315, 9.543], [5.093, 7.601, 5.746], [1.744, 9.895, 7.594], [7.555, 7.067, 10.798], [4.547, 6.733, 6.884], [10.648, 9.367, 1.652], [7.836, 9.349, 8.57], [5.593, 6.472, 3.037], [3.123, 0.956, 8.641], [0.169, 0.647, 9.325], [8.579, 10.998, 3.124], [5.202, 10.48, 7.035], [5.176, 5.476, 9.223], [8.177, 10.066, 0.233], [10.682, 9.398, 9.893], [3.787, 1.863, 3.008], [10.362, 3.063, 9.474], [2.496, 6.168, 9.321], [2.762, 0.816, 5.777], [1.149, 9.835, 4.416], [8.302, 0.357, 6.793], [0.965, 1.199, 3.021], [5.577, 11.041, 10.101], [5.47, 8.984, 1.12], [7.584, 9.172, 5.455]], "Si": [[10.085, 1.379, 10.407], [3.892, 4.676, 1.101], [7.341, 8.529, 0.863], [1.873, 0.735, 10.133], [0.763, 9.19, 6.224], [2.494, 1.109, 1.959], [1.036, 0.37, 4.638], [6.412, 0.549, 6.486], [8.86, 10.182, 9.943], [9.409, 6.37, 11.203], [11.284, 1.945, 1.837], [0.078, 1.991, 7.981], [3.247, 5.502, 6.126], [11.096, 9.017, 3.477], [1.562, 6.917, 2.144], [8.355, 4.605, 4.46], [2.457, 9.961, 0.179], [8.12, 7.524, 8.9], [5.453, 3.4, 6.921], [5.454, 9.447, 5.496], [11.033, 4.561, 10.279], [8.575, 9.933, 6.923], [6.993, 0.057, 11.306], [5.728, 6.623, 10.51], [4.66, 7.446, 1.838], [2.548, 6.506, 11.163], [5.964, 9.767, 8.678], [1.026, 3.667, 0.599], [2.817, 9.539, 3.408], [0.702, 6.112, 8.691], [7.929, 1.481, 8.263], [4.944, 10.538, 2.099], [4.638, 9.529, 10.876], [7.049, 0.479, 3.179], [9.435, 10.843, 1.477], [7.303, 6.547, 3.508], [0.172, 10.337, 8.503], [10.792, 5.864, 4.612], [6.279, 3.074, 4.674], [7.03, 7.409, 5.717], [5.955, 5.562, 7.588], [0.973, 6.471, 6.318], [3.8, 2.916, 10.853], [2.511, 2.159, 7.208], [10.424, 7.575, 9.439], [4.212, 0.762, 4.442], [4.279, 6.714, 4.249], [10.301, 0.42, 6.279], [8.644, 9.342, 3.874], [4.077, 7.041, 8.642], [0.178, 9.114, 0.109], [4.856, 1.24, 9.33], [8.948, 5.357, 6.612], [4.644, 3.393, 2.966], [3.159, 11.019, 7.281], [9.908, 7.509, 1.838], [9.348, 3.33, 7.964], [3.564, 4.518, 9.082]]}}, "structure_relaxed_by_dft": {"cubic_cell_side_angstrom": 11.418, "positions_angstrom": {"C": [[2.996, 10.646, 1.838], [7.594, 6.483, 7.343], [3.529, 3.811, 7.234], [8.208, 7.916, 2.512], [3.1, 7.677, 3.025], [11.283, 7.107, 3.13], [1.604, 8.01, 0.434], [2.011, 5.237, 1.135], [4.499, 10.275, 4.045], [6.071, 1.156, 4.74], [2.236, 2.006, 0.162], [6.189, 0.451, 1.619], [4.351, 6.379, 0.373], [10.508, 10.031, 6.886], [8.386, 0.685, 9.897], [10.179, 1.032, 0.773], [6.044, 1.838, 7.909], [5.071, 8.312, 9.556], [5.121, 7.573, 5.733], [1.749, 9.89, 7.591], [7.562, 7.08, 10.809], [4.58, 6.711, 6.895], [10.64, 9.394, 1.65], [7.837, 9.349, 8.564], [5.602, 6.487, 3.023], [3.118, 0.939, 8.666], [0.159, 0.626, 9.325], [8.55, 11.016, 3.102], [5.213, 10.471, 7.044], [5.181, 5.479, 9.244], [8.161, 10.075, 0.229], [10.67, 9.405, 9.894], [3.796, 1.807, 2.985], [10.388, 3.053, 9.382], [2.501, 6.157, 9.326], [2.754, 0.814, 5.798], [1.146, 9.848, 4.427], [8.304, 0.356, 6.791], [0.944, 1.213, 3.04], [5.57, 11.041, 10.098], [5.473, 9.002, 1.13], [7.597, 9.159, 5.448]], "Si": [[10.086, 1.377, 10.377], [3.873, 4.691, 1.098], [7.336, 8.532, 0.859], [1.855, 0.727, 10.148], [0.773, 9.192, 6.22], [2.474, 1.07, 1.958], [1.036, 0.394, 4.673], [6.394, 0.55, 6.496], [8.847, 10.192, 9.934], [9.417, 6.336, 11.219], [11.299, 1.928, 1.806], [0.122, 2.03, 8.032], [3.284, 5.483, 6.145], [11.108, 9.045, 3.47], [1.578, 6.925, 2.157], [8.256, 4.51, 4.388], [2.475, 9.904, 0.207], [8.13, 7.534, 8.898], [5.445, 3.397, 6.937], [5.464, 9.431, 5.508], [11.056, 4.538, 10.237], [8.573, 9.923, 6.923], [6.99, 0.077, 11.275], [5.73, 6.645, 10.523], [4.646, 7.462, 1.834], [2.549, 6.522, 11.158], [5.973, 9.767, 8.68], [1.005, 3.663, 0.594], [2.815, 9.531, 3.43], [0.708, 6.118, 8.679], [7.918, 1.494, 8.258], [4.926, 10.522, 2.127], [4.649, 9.536, 10.88], [7.036, 0.529, 3.211], [9.42, 10.863, 1.441], [7.32, 6.528, 3.45], [0.171, 10.325, 8.5], [10.864, 5.987, 4.726], [6.203, 3.096, 4.68], [7.053, 7.393, 5.716], [5.977, 5.547, 7.609], [1.068, 6.49, 6.341], [3.805, 2.912, 10.87], [2.52, 2.158, 7.237], [10.435, 7.555, 9.474], [4.189, 0.737, 4.461], [4.29, 6.712, 4.249], [10.267, 0.418, 6.249], [8.641, 9.344, 3.861], [4.09, 7.036, 8.648], [0.116, 9.055, 0.103], [4.855, 1.239, 9.339], [8.94, 5.384, 6.452], [4.581, 3.386, 2.972], [3.177, 11.011, 7.297], [9.906, 7.505, 1.84], [9.39, 3.304, 7.847], [3.572, 4.509, 9.104]]}}, "run_times": ["melt and quenches on learned NEPs in LAMMPS, and an anneal on PET-MAD-S 1.6, 6 runs (100 atoms): 2,795 to 4,989 s each on 4 vCPUs (AMD EPYC, Intel Xeon).", "r²SCAN+rVV10 relaxation in VASP, 6 runs (100 atoms): 282 to 886 s each on 16 vCPUs (AMD EPYC, Intel Xeon).", "r²SCAN response to a field in VASP, with no result, 2 runs: 85 to 86 s each on 16 vCPUs (AMD EPYC).", "r²SCAN+rVV10 elastic constants in VASP, 6 runs (100 atoms): 726 to 980 s each on 16 vCPUs (AMD EPYC, Intel Xeon).", "HSE06 levels in VASP, 4 runs (100 atoms): 106 to 663 s each on 16 vCPUs (AMD EPYC).", "r²SCAN optical spectrum in VASP, 4 runs (100 atoms): 287 to 755 s each on 16 vCPUs (AMD EPYC, Intel Xeon).", "r²SCAN response to a field in VASP, 2 runs (100 atoms): 2,360 to 3,613 s each on 16 vCPUs (AMD EPYC).", "r²SCAN+rVV10 force constants in VASP, 2 runs (100 atoms): 511 to 527 s each on 16 vCPUs (Intel Xeon)."]}